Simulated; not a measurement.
{"material": "amorphous Sc₀.₈Si₀.₂O₁.₁₆N₀.₂₉ on GaN", "family": "amorphous insulators on GaN and silicon carbide", "design": {"channel": "GaN", "host": "Sc", "guest": "Si", "share": 0.2, "nitrogen": 0.2}, "what": "one periodic stack of amorphous Sc₀.₈Si₀.₂O₁.₁₆N₀.₂₉ and GaN(0001), with two interfaces", "formula": "Ga120Sc40H18N136O65Si10", "method": "Quenched from the melt with the learned potential PET-MAD, and partly relaxed in r²SCAN with the channel's inner planes held. The barriers use this stack's line-up, HSE06 edges for the channel, and dielectric-dependent PBE0 edges for the vibrating glass. The channel is two mirrored halves, whose backs are capped with hydrogen and face each other across a gap.", "check_against_measurements": {"summary": "Barriers for holes were compared with 18 photoemission values from three groups, mostly of simple oxides on GaN. A change of insulator within one group's values was 0.63 eV off, against 1.03 eV for predicting no change, but among the metal oxides alone it was hardly better than predicting no change. Barriers for electrons failed the same check (1.6 eV off, no better than no change), and oxynitrides, the interface's own dipole and the other properties are unchecked.", "properties": {"barrier for holes": {"bar": "missed, with an error in a change of 0.63 eV, where 0.5 was allowed and predicting no change gives 1.03", "least_change_taken_as_resolved": "0.65 eV"}}, "failed": {"barrier for electrons": "an error in a change of 1.63 eV, against a bar of 0.50 and 1.60 for predicting no change"}}, "known_limit": "Against 12 measured cases on GaN and SiC, ten of this method's conduction edges were within about 0.8 eV, as often high as low. MgO's was about 3 eV too low, and that of an oxide of Al and Ti 1.5 eV too high. So a change in the barrier for electrons between insulators was no better than predicting none.", "caveats": ["By our own rule, a cell is partly crystallised if its cations' strongest Bragg peak is over half a perfect crystal's. Glassy ones have 0.15 to 0.4 of it, and some lie between.", "The hybrid's gaps of these glasses can miss those of real films by about 2 eV either way. Silica's is 9.9 eV against a measured 8.9 (Afanas'ev and Stesmans, 2000), and MgO's barriers on GaN are 2.3 eV for holes and 0.1 for electrons, against a measured 1.2 and 2.8 (Supardan and colleagues, 2019)."], "quench_ps": 14.1, "partly_crystallised": false, "strongest_bragg_peak_of_the_cations": 0.24, "barriers_ev": {"electrons": 1.662, "holes": 0.033}, "r2scan_gap_at_one_k_point_ev": 1.463, "largest_force_left_ev_angstrom": 0.034, "structure_from_learned_potential": {"lattice_angstrom": [[9.567, 5.524, 0.0], [-9.567, 5.524, 0.0], [0.0, 0.0, 46.667]], "sites_fractional": [["Ga", 0.9935, 0.497, 0.6013], ["Ga", 0.1646, 0.8403, 0.6006], ["Ga", 0.9981, 0.0036, 0.6026], ["Ga", 0.1653, 0.3357, 0.6009], ["Ga", 0.3241, 0.6714, 0.6006], ["Ga", 0.3314, 0.1697, 0.6039], ["Ga", 0.4956, 0.5026, 0.5998], ["Ga", 0.6636, 0.8351, 0.5934], ["Ga", 0.5022, 0.0038, 0.6], ["Ga", 0.6613, 0.3337, 0.6018], ["Ga", 0.8326, 0.6678, 0.6026], ["Ga", 0.8334, 0.1712, 0.6011], ["N", 0.158, 0.6692, 0.5874], ["N", 0.3345, 0.0033, 0.5878], ["N", 0.1653, 0.1694, 0.5875], ["N", 0.3306, 0.5069, 0.5872], ["N", 0.4951, 0.8325, 0.5865], ["N", 0.4959, 0.3351, 0.5876], ["N", 0.6665, 0.6685, 0.5876], ["N", 0.8313, 0.0028, 0.5877], ["N", 0.6672, 0.1706, 0.587], ["N", 0.8281, 0.5002, 0.5882], ["N", 0.9954, 0.8344, 0.5877], ["N", 0.9986, 0.3348, 0.5867], ["Ga", 0.1649, 0.6669, 0.5455], ["Ga", 0.3333, 0.001, 0.5458], ["Ga", 0.1674, 0.1673, 0.5461], ["Ga", 0.3325, 0.5004, 0.5455], ["Ga", 0.4975, 0.8329, 0.5443], ["Ga", 0.4988, 0.3321, 0.5459], ["Ga", 0.6672, 0.665, 0.5448], ["Ga", 0.8359, 0.0027, 0.5449], ["Ga", 0.6672, 0.1677, 0.5455], ["Ga", 0.8326, 0.4996, 0.5461], ["Ga", 0.9992, 0.8333, 0.5459], ["Ga", 0.0004, 0.334, 0.5454], ["N", 0.0, 0.5, 0.5319], ["N", 0.1667, 0.8333, 0.5319], ["N", 0.0, 0.0, 0.5319], ["N", 0.1667, 0.3333, 0.5319], ["N", 0.3333, 0.6667, 0.5319], ["N", 0.3333, 0.1667, 0.5319], ["N", 0.5, 0.5, 0.5319], ["N", 0.6667, 0.8333, 0.5319], ["N", 0.5, 0.0, 0.5319], ["N", 0.6667, 0.3333, 0.5319], ["N", 0.8333, 0.6667, 0.5319], ["N", 0.8333, 0.1667, 0.5319], ["Ga", 0.0, 0.5, 0.4899], ["Ga", 0.1667, 0.8333, 0.4899], ["Ga", 0.0, 0.0, 0.4899], ["Ga", 0.1667, 0.3333, 0.4899], ["Ga", 0.3333, 0.6667, 0.4899], ["Ga", 0.3333, 0.1667, 0.4899], ["Ga", 0.5, 0.5, 0.4899], ["Ga", 0.6667, 0.8333, 0.4899], ["Ga", 0.5, 0.0, 0.4899], ["Ga", 0.6667, 0.3333, 0.4899], ["Ga", 0.8333, 0.6667, 0.4899], ["Ga", 0.8333, 0.1667, 0.4899], ["N", 0.1667, 0.6667, 0.4762], ["N", 0.3333, 1.0, 0.4762], ["N", 0.1667, 0.1667, 0.4762], ["N", 0.3333, 0.5, 0.4762], ["N", 0.5, 0.8333, 0.4762], ["N", 0.5, 0.3333, 0.4762], ["N", 0.6667, 0.6667, 0.4762], ["N", 0.8333, 1.0, 0.4762], ["N", 0.6667, 0.1667, 0.4762], ["N", 0.8333, 0.5, 0.4762], ["N", 0.0, 0.8333, 0.4762], ["N", 1.0, 0.3333, 0.4762], ["Ga", 0.1667, 0.6667, 0.4343], ["Ga", 0.3333, 1.0, 0.4343], ["Ga", 0.1667, 0.1667, 0.4343], ["Ga", 0.3333, 0.5, 0.4343], ["Ga", 0.5, 0.8333, 0.4343], ["Ga", 0.5, 0.3333, 0.4343], ["Ga", 0.6667, 0.6667, 0.4343], ["Ga", 0.8333, 1.0, 0.4343], ["Ga", 0.6667, 0.1667, 0.4343], ["Ga", 0.8333, 0.5, 0.4343], ["Ga", 0.0, 0.8333, 0.4343], ["Ga", 1.0, 0.3333, 0.4343], ["N", 0.0, 0.5, 0.4206], ["N", 0.1667, 0.8333, 0.4206], ["N", 0.0, 0.0, 0.4206], ["N", 0.1667, 0.3333, 0.4206], ["N", 0.3333, 0.6667, 0.4206], ["N", 0.3333, 0.1667, 0.4206], ["N", 0.5, 0.5, 0.4206], ["N", 0.6667, 0.8333, 0.4206], ["N", 0.5, 0.0, 0.4206], ["N", 0.6667, 0.3333, 0.4206], ["N", 0.8333, 0.6667, 0.4206], ["N", 0.8333, 0.1667, 0.4206], ["Ga", 0.0, 0.5, 0.3786], ["Ga", 0.1667, 0.8333, 0.3786], ["Ga", 0.0, 0.0, 0.3786], ["Ga", 0.1667, 0.3333, 0.3786], ["Ga", 0.3333, 0.6667, 0.3786], ["Ga", 0.3333, 0.1667, 0.3786], ["Ga", 0.5, 0.5, 0.3786], ["Ga", 0.6667, 0.8333, 0.3786], ["Ga", 0.5, 0.0, 0.3786], ["Ga", 0.6667, 0.3333, 0.3786], ["Ga", 0.8333, 0.6667, 0.3786], ["Ga", 0.8333, 0.1667, 0.3786], ["N", 0.1667, 0.6667, 0.3649], ["N", 0.3333, 1.0, 0.3649], ["N", 0.1667, 0.1667, 0.3649], ["N", 0.3333, 0.5, 0.3649], ["N", 0.5, 0.8333, 0.3649], ["N", 0.5, 0.3333, 0.3649], ["N", 0.6667, 0.6667, 0.3649], ["N", 0.8333, 1.0, 0.3649], ["N", 0.6667, 0.1667, 0.3649], ["N", 0.8333, 0.5, 0.3649], ["N", 0.0, 0.8333, 0.3649], ["N", 1.0, 0.3333, 0.3649], ["H", 0.3333, 1.0, 0.343], ["H", 0.1667, 0.1667, 0.343], ["H", 0.3333, 0.5, 0.343], ["H", 0.5, 0.8333, 0.343], ["H", 0.6667, 0.6667, 0.343], ["H", 0.6667, 0.1667, 0.343], ["H", 0.8333, 0.5, 0.343], ["H", 0.0, 0.8333, 0.343], ["H", 1.0, 0.3333, 0.343], ["Ga", 0.0004, 0.5002, 0.9984], ["Ga", 0.1699, 0.8331, 0.0008], ["Ga", 0.0032, 0.9996, 0.0021], ["Ga", 0.17, 0.3359, 0.0003], ["Ga", 0.3333, 0.6654, 0.999], ["Ga", 0.335, 0.1666, 0.9991], ["Ga", 0.5018, 0.503, 0.0004], ["Ga", 0.6673, 0.8307, 0.9995], ["Ga", 0.5066, 0.0057, 0.9995], ["Ga", 0.6702, 0.3369, 0.0027], ["Ga", 0.833, 0.6649, 0.9993], ["Ga", 0.8349, 0.1669, 0.0022], ["N", 0.1673, 0.6656, 0.0135], ["N", 0.3383, 0.0011, 0.0131], ["N", 0.1698, 0.1681, 0.014], ["N", 0.335, 0.5019, 0.0143], ["N", 0.5013, 0.8359, 0.0118], ["N", 0.5001, 0.3338, 0.0131], ["N", 0.6684, 0.6677, 0.0145], ["N", 0.8339, 0.9991, 0.0139], ["N", 0.6681, 0.167, 0.0148], ["N", 0.8372, 0.5018, 0.0146], ["N", 0.0027, 0.8323, 0.0139], ["N", 0.0017, 0.3344, 0.0131], ["Ga", 0.1666, 0.666, 0.0553], ["Ga", 0.334, 0.0002, 0.0555], ["Ga", 0.1674, 0.1672, 0.0558], ["Ga", 0.3338, 0.5006, 0.0557], ["Ga", 0.5, 0.8334, 0.055], ["Ga", 0.4995, 0.3335, 0.0556], ["Ga", 0.6673, 0.6669, 0.0558], ["Ga", 0.8331, 0.9994, 0.0559], ["Ga", 0.6662, 0.1662, 0.0564], ["Ga", 0.8349, 0.5011, 0.0559], ["Ga", 0.0, 0.8324, 0.0557], ["Ga", 0.0008, 0.3344, 0.0555], ["N", 0.0, 0.5, 0.0694], ["N", 0.1667, 0.8333, 0.0694], ["N", 0.0, 0.0, 0.0694], ["N", 0.1667, 0.3333, 0.0694], ["N", 0.3333, 0.6667, 0.0694], ["N", 0.3333, 0.1667, 0.0694], ["N", 0.5, 0.5, 0.0694], ["N", 0.6667, 0.8333, 0.0694], ["N", 0.5, 0.0, 0.0694], ["N", 0.6667, 0.3333, 0.0694], ["N", 0.8333, 0.6667, 0.0694], ["N", 0.8333, 0.1667, 0.0694], ["Ga", 0.0, 0.5, 0.1113], ["Ga", 0.1667, 0.8333, 0.1113], ["Ga", 0.0, 0.0, 0.1113], ["Ga", 0.1667, 0.3333, 0.1113], ["Ga", 0.3333, 0.6667, 0.1113], ["Ga", 0.3333, 0.1667, 0.1113], ["Ga", 0.5, 0.5, 0.1113], ["Ga", 0.6667, 0.8333, 0.1113], ["Ga", 0.5, 0.0, 0.1113], ["Ga", 0.6667, 0.3333, 0.1113], ["Ga", 0.8333, 0.6667, 0.1113], ["Ga", 0.8333, 0.1667, 0.1113], ["N", 0.1667, 0.6667, 0.125], ["N", 0.3333, 1.0, 0.125], ["N", 0.1667, 0.1667, 0.125], ["N", 0.3333, 0.5, 0.125], ["N", 0.5, 0.8333, 0.125], ["N", 0.5, 0.3333, 0.125], ["N", 0.6667, 0.6667, 0.125], ["N", 0.8333, 1.0, 0.125], ["N", 0.6667, 0.1667, 0.125], ["N", 0.8333, 0.5, 0.125], ["N", 0.0, 0.8333, 0.125], ["N", 1.0, 0.3333, 0.125], ["Ga", 0.1667, 0.6667, 0.167], ["Ga", 0.3333, 1.0, 0.167], ["Ga", 0.1667, 0.1667, 0.167], ["Ga", 0.3333, 0.5, 0.167], ["Ga", 0.5, 0.8333, 0.167], ["Ga", 0.5, 0.3333, 0.167], ["Ga", 0.6667, 0.6667, 0.167], ["Ga", 0.8333, 1.0, 0.167], ["Ga", 0.6667, 0.1667, 0.167], ["Ga", 0.8333, 0.5, 0.167], ["Ga", 0.0, 0.8333, 0.167], ["Ga", 1.0, 0.3333, 0.167], ["N", 0.0, 0.5, 0.1807], ["N", 0.1667, 0.8333, 0.1807], ["N", 0.0, 0.0, 0.1807], ["N", 0.1667, 0.3333, 0.1807], ["N", 0.3333, 0.6667, 0.1807], ["N", 0.3333, 0.1667, 0.1807], ["N", 0.5, 0.5, 0.1807], ["N", 0.6667, 0.8333, 0.1807], ["N", 0.5, 0.0, 0.1807], ["N", 0.6667, 0.3333, 0.1807], ["N", 0.8333, 0.6667, 0.1807], ["N", 0.8333, 0.1667, 0.1807], ["Ga", 0.0, 0.5, 0.2226], ["Ga", 0.1667, 0.8333, 0.2226], ["Ga", 0.0, 0.0, 0.2226], ["Ga", 0.1667, 0.3333, 0.2226], ["Ga", 0.3333, 0.6667, 0.2226], ["Ga", 0.3333, 0.1667, 0.2226], ["Ga", 0.5, 0.5, 0.2226], ["Ga", 0.6667, 0.8333, 0.2226], ["Ga", 0.5, 0.0, 0.2226], ["Ga", 0.6667, 0.3333, 0.2226], ["Ga", 0.8333, 0.6667, 0.2226], ["Ga", 0.8333, 0.1667, 0.2226], ["N", 0.1667, 0.6667, 0.2363], ["N", 0.3333, 1.0, 0.2363], ["N", 0.1667, 0.1667, 0.2363], ["N", 0.3333, 0.5, 0.2363], ["N", 0.5, 0.8333, 0.2363], ["N", 0.5, 0.3333, 0.2363], ["N", 0.6667, 0.6667, 0.2363], ["N", 0.8333, 1.0, 0.2363], ["N", 0.6667, 0.1667, 0.2363], ["N", 0.8333, 0.5, 0.2363], ["N", 0.0, 0.8333, 0.2363], ["N", 1.0, 0.3333, 0.2363], ["H", 0.3333, 1.0, 0.2582], ["H", 0.1667, 0.1667, 0.2582], ["H", 0.3333, 0.5, 0.2582], ["H", 0.5, 0.8333, 0.2582], ["H", 0.6667, 0.6667, 0.2582], ["H", 0.6667, 0.1667, 0.2582], ["H", 0.8333, 0.5, 0.2582], ["H", 0.0, 0.8333, 0.2582], ["H", 1.0, 0.3333, 0.2582], ["O", 0.2901, 0.5491, 0.7983], ["N", 0.3131, 0.2025, 0.7386], ["Sc", 0.8044, 0.6741, 0.8773], ["Sc", 0.2968, 0.0226, 0.715], ["N", 0.7208, 0.0974, 0.7596], ["O", 0.0091, 0.1277, 0.7549], ["Sc", 0.1152, 0.4919, 0.775], ["N", 0.3129, 0.8431, 0.9065], ["N", 0.745, 0.9969, 0.7025], ["O", 0.5362, 0.0567, 0.9562], ["O", 0.6779, 0.3071, 0.8591], ["O", 0.2628, 0.4786, 0.7439], ["Sc", 0.2444, 0.1021, 0.8353], ["Sc", 0.1861, 0.1833, 0.9382], ["O", 0.1278, 0.663, 0.802], ["N", 0.8607, 0.8499, 0.9078], ["O", 0.456, 0.7263, 0.687], ["O", 0.9713, 0.738, 0.8529], ["Sc", 0.0061, 0.3374, 0.6643], ["O", 0.634, 0.2811, 0.7373], ["Sc", 0.6676, 0.6635, 0.9374], ["Sc", 0.6008, 0.9122, 0.7793], ["O", 0.166, 0.6292, 0.8601], ["O", 0.0887, 0.3568, 0.8659], ["Sc", 0.9966, 0.8148, 0.9389], ["O", 0.5044, 0.5252, 0.9613], ["Sc", 0.0113, 0.7491, 0.8124], ["N", 0.3181, 0.1578, 0.6446], ["O", 0.3059, 0.6941, 0.6402], ["O", 0.0034, 0.9994, 0.9621], ["Sc", 0.794, 0.4283, 0.7162], ["O", 0.1709, 0.6702, 0.7491], ["Sc", 0.2901, 0.6546, 0.7172], ["Sc", 0.6373, 0.7957, 0.7085], ["Si", 0.6934, 0.1939, 0.9478], ["O", 0.5129, 0.7608, 0.7459], ["O", 0.547, 0.0679, 0.8868], ["N", 0.0104, 0.0006, 0.6421], ["O", 0.8114, 0.9653, 0.7983], ["Sc", 0.9703, 0.2933, 0.9037], ["O", 0.5419, 0.9927, 0.6379], ["O", 0.1862, 0.5092, 0.9083], ["Sc", 0.5943, 0.0856, 0.7265], ["O", 0.8245, 0.1761, 0.8696], ["O", 0.0535, 0.0477, 0.8622], ["O", 0.7965, 0.7699, 0.6901], ["O", 0.817, 0.2837, 0.6938], ["Sc", 0.2299, 0.3081, 0.7184], ["Sc", 0.3436, 0.5035, 0.9369], ["O", 0.6742, 0.4853, 0.6879], ["N", 0.8281, 0.6565, 0.9595], ["O", 0.1328, 0.9981, 0.6884], ["O", 0.1436, 0.9927, 0.9111], ["O", 0.1689, 0.8641, 0.6417], ["O", 0.5165, 0.6216, 0.9043], ["O", 0.6309, 0.3058, 0.6411], ["O", 0.0375, 0.2091, 0.6963], ["N", 0.7627, 0.2666, 0.9151], ["Sc", 0.4911, 0.4128, 0.8888], ["O", 0.5839, 0.7346, 0.8022], ["O", 0.1705, 0.3711, 0.6397], ["O", 0.9368, 0.6283, 0.6898], ["O", 0.3215, 0.1411, 0.9597], ["Sc", 0.1788, 0.0869, 0.7724], ["N", 0.9448, 0.265, 0.8019], ["O", 0.6898, 0.5194, 0.9086], ["O", 0.848, 0.5929, 0.7469], ["Si", 0.4117, 0.9215, 0.8766], ["Sc", 0.4103, 0.8719, 0.6684], ["Sc", 0.5465, 0.6986, 0.8644], ["Si", 0.7495, 0.8, 0.8116], ["O", 0.3262, 0.3372, 0.9139], ["O", 0.3898, 0.2132, 0.8], ["Sc", 0.6718, 0.1703, 0.6605], ["Si", 0.7992, 0.6348, 0.6755], ["Si", 0.961, 0.1286, 0.7885], ["O", 0.3174, 0.6498, 0.9597], ["O", 0.486, 0.505, 0.6392], ["N", 0.8208, 0.7135, 0.7953], ["N", 0.0001, 0.136, 0.9128], ["O", 0.1882, 0.338, 0.9611], ["N", 0.2353, 0.7965, 0.6975], ["O", 0.4207, 0.8627, 0.7985], ["O", 0.58, 0.5196, 0.7627], ["O", 0.8199, 0.6535, 0.6417], ["O", 0.4687, 0.8316, 0.8587], ["Sc", 0.5715, 0.3562, 0.8314], ["O", 0.1395, 0.9098, 0.7462], ["Sc", 0.3395, 0.9914, 0.9364], ["Si", 0.2048, 0.5168, 0.8731], ["O", 0.6972, 0.3273, 0.9637], ["Sc", 0.1308, 0.7766, 0.8796], ["Sc", 0.7919, 0.2868, 0.7788], ["O", 0.6807, 0.8327, 0.9598], ["Sc", 0.0531, 0.7307, 0.7262], ["N", 0.6988, 0.4096, 0.7932], ["Sc", 0.3105, 0.699, 0.8252], ["Sc", 0.3347, 0.5299, 0.6604], ["Sc", 0.8851, 0.1766, 0.7264], ["Sc", 0.4826, 0.3495, 0.6621], ["O", 0.4884, 0.068, 0.6892], ["O", 0.1638, 0.5182, 0.6866], ["O", 0.7504, 0.8063, 0.8467], ["O", 0.8435, 0.1859, 0.6407], ["Sc", 0.8438, 0.9952, 0.9412], ["O", 0.0022, 0.5065, 0.9587], ["O", 0.4152, 0.9949, 0.7473], ["Si", 0.1643, 0.0127, 0.6532], ["N", 0.9989, 0.6643, 0.9121], ["Si", 0.6999, 0.2059, 0.8807], ["Si", 0.0089, 0.0026, 0.8953], ["Sc", 0.1686, 0.66, 0.9353], ["Sc", 0.4956, 0.2976, 0.7635], ["Sc", 0.8336, 0.5, 0.9349], ["O", 0.3471, 0.5541, 0.8565], ["O", 0.1835, 0.836, 0.96], ["Sc", 0.9873, 0.1877, 0.8421], ["O", 0.9903, 0.4904, 0.6409], ["N", 0.0935, 0.1337, 0.8089], ["Sc", 0.4423, 0.5874, 0.771], ["O", 0.3978, 0.262, 0.8575], ["O", 0.3668, 0.4069, 0.6886], ["O", 0.176, 0.9356, 0.802], ["O", 0.9342, 0.3843, 0.7472], ["O", 0.6097, 0.5375, 0.8548], ["Sc", 0.2692, 0.8567, 0.7749], ["Si", 0.7424, 0.5621, 0.7752], ["Sc", 0.1128, 0.665, 0.6633], ["O", 0.8053, 0.1493, 0.9614], ["O", 0.3021, 0.9445, 0.8559], ["Sc", 0.9334, 0.9975, 0.6812]]}, "structure_after_r2scan": {"lattice_angstrom": [[9.567, 5.524, 0.0], [-9.567, 5.524, 0.0], [0.0, 0.0, 46.667]], "sites_fractional": [["Ga", 0.9943, 0.4957, 0.6016], ["Ga", 0.165, 0.8384, 0.6009], ["Ga", 0.9986, 0.0019, 0.6029], ["Ga", 0.1657, 0.3341, 0.6013], ["Ga", 0.3253, 0.6697, 0.6011], ["Ga", 0.3315, 0.1672, 0.6041], ["Ga", 0.4962, 0.5005, 0.6002], ["Ga", 0.6642, 0.8342, 0.5942], ["Ga", 0.5028, 0.0018, 0.6005], ["Ga", 0.6618, 0.3317, 0.6021], ["Ga", 0.8331, 0.6662, 0.6029], ["Ga", 0.8339, 0.1699, 0.6014], ["N", 0.1594, 0.6681, 0.5877], ["N", 0.3351, 0.0014, 0.5878], ["N", 0.1657, 0.1681, 0.5876], ["N", 0.3313, 0.5053, 0.5875], ["N", 0.4956, 0.8309, 0.5866], ["N", 0.4965, 0.3333, 0.5878], ["N", 0.667, 0.6674, 0.5879], ["N", 0.832, 0.0016, 0.5877], ["N", 0.6676, 0.1689, 0.5871], ["N", 0.8286, 0.4986, 0.5882], ["N", 0.9959, 0.8328, 0.5877], ["N", 0.9994, 0.3337, 0.5869], ["Ga", 0.165, 0.6668, 0.5459], ["Ga", 0.3334, 0.0009, 0.5461], ["Ga", 0.1673, 0.1673, 0.5463], ["Ga", 0.3324, 0.5004, 0.5458], ["Ga", 0.4976, 0.8329, 0.5446], ["Ga", 0.499, 0.3319, 0.5461], ["Ga", 0.6672, 0.665, 0.5452], ["Ga", 0.8358, 0.0025, 0.5452], ["Ga", 0.6672, 0.1677, 0.5457], ["Ga", 0.8326, 0.4994, 0.5463], ["Ga", 0.9993, 0.8332, 0.5461], ["Ga", 0.0005, 0.3338, 0.5457], ["N", 0.0, 0.5, 0.5319], ["N", 0.1667, 0.8333, 0.5319], ["N", 0.0, 0.0, 0.5319], ["N", 0.1667, 0.3333, 0.5319], ["N", 0.3333, 0.6667, 0.5319], ["N", 0.3333, 0.1667, 0.5319], ["N", 0.5, 0.5, 0.5319], ["N", 0.6667, 0.8333, 0.5319], ["N", 0.5, 0.0, 0.5319], ["N", 0.6667, 0.3333, 0.5319], ["N", 0.8333, 0.6667, 0.5319], ["N", 0.8333, 0.1667, 0.5319], ["Ga", 0.0, 0.5, 0.4899], ["Ga", 0.1667, 0.8333, 0.4899], ["Ga", 0.0, 0.0, 0.4899], ["Ga", 0.1667, 0.3333, 0.4899], ["Ga", 0.3333, 0.6667, 0.4899], ["Ga", 0.3333, 0.1667, 0.4899], ["Ga", 0.5, 0.5, 0.4899], ["Ga", 0.6667, 0.8333, 0.4899], ["Ga", 0.5, 0.0, 0.4899], ["Ga", 0.6667, 0.3333, 0.4899], ["Ga", 0.8333, 0.6667, 0.4899], ["Ga", 0.8333, 0.1667, 0.4899], ["N", 0.1667, 0.6667, 0.4762], ["N", 0.3333, 1.0, 0.4762], ["N", 0.1667, 0.1667, 0.4762], ["N", 0.3333, 0.5, 0.4762], ["N", 0.5, 0.8333, 0.4762], ["N", 0.5, 0.3333, 0.4762], ["N", 0.6667, 0.6667, 0.4762], ["N", 0.8333, 1.0, 0.4762], ["N", 0.6667, 0.1667, 0.4762], ["N", 0.8333, 0.5, 0.4762], ["N", 0.0, 0.8333, 0.4762], ["N", 1.0, 0.3333, 0.4762], ["Ga", 0.1667, 0.6667, 0.4343], ["Ga", 0.3333, 1.0, 0.4343], ["Ga", 0.1667, 0.1667, 0.4343], ["Ga", 0.3333, 0.5, 0.4343], ["Ga", 0.5, 0.8333, 0.4343], ["Ga", 0.5, 0.3333, 0.4343], ["Ga", 0.6667, 0.6667, 0.4343], ["Ga", 0.8333, 1.0, 0.4343], ["Ga", 0.6667, 0.1667, 0.4343], ["Ga", 0.8333, 0.5, 0.4343], ["Ga", 0.0, 0.8333, 0.4343], ["Ga", 1.0, 0.3333, 0.4343], ["N", 0.0, 0.5, 0.4206], ["N", 0.1667, 0.8333, 0.4206], ["N", 0.0, 0.0, 0.4206], ["N", 0.1667, 0.3333, 0.4206], ["N", 0.3333, 0.6667, 0.4206], ["N", 0.3333, 0.1667, 0.4206], ["N", 0.5, 0.5, 0.4206], ["N", 0.6667, 0.8333, 0.4206], ["N", 0.5, 0.0, 0.4206], ["N", 0.6667, 0.3333, 0.4206], ["N", 0.8333, 0.6667, 0.4206], ["N", 0.8333, 0.1667, 0.4206], ["Ga", 0.0, 0.5, 0.3786], ["Ga", 0.1667, 0.8333, 0.3786], ["Ga", 0.0, 0.0, 0.3786], ["Ga", 0.1667, 0.3333, 0.3786], ["Ga", 0.3333, 0.6667, 0.3786], ["Ga", 0.3333, 0.1667, 0.3786], ["Ga", 0.5, 0.5, 0.3786], ["Ga", 0.6667, 0.8333, 0.3786], ["Ga", 0.5, 0.0, 0.3786], ["Ga", 0.6667, 0.3333, 0.3786], ["Ga", 0.8333, 0.6667, 0.3786], ["Ga", 0.8333, 0.1667, 0.3786], ["N", 0.1667, 0.6667, 0.3649], ["N", 0.3333, 1.0, 0.3649], ["N", 0.1667, 0.1667, 0.3649], ["N", 0.3333, 0.5, 0.3649], ["N", 0.5, 0.8333, 0.3649], ["N", 0.5, 0.3333, 0.3649], ["N", 0.6667, 0.6667, 0.3649], ["N", 0.8333, 1.0, 0.3649], ["N", 0.6667, 0.1667, 0.3649], ["N", 0.8333, 0.5, 0.3649], ["N", 0.0, 0.8333, 0.3649], ["N", 1.0, 0.3333, 0.3649], ["H", 0.3333, 1.0, 0.343], ["H", 0.1667, 0.1667, 0.343], ["H", 0.3333, 0.5, 0.343], ["H", 0.5, 0.8333, 0.343], ["H", 0.6667, 0.6667, 0.343], ["H", 0.6667, 0.1667, 0.343], ["H", 0.8333, 0.5, 0.343], ["H", 0.0, 0.8333, 0.343], ["H", 1.0, 0.3333, 0.343], ["Ga", 0.0004, 0.4985, 0.9982], ["Ga", 0.1705, 0.8317, 0.0006], ["Ga", 0.0036, 0.9986, 0.0021], ["Ga", 0.1707, 0.3347, 0.0002], ["Ga", 0.3335, 0.6638, 0.9989], ["Ga", 0.3355, 0.165, 0.9991], ["Ga", 0.5021, 0.5019, 0.0002], ["Ga", 0.6675, 0.8293, 0.9994], ["Ga", 0.5065, 0.0044, 0.9991], ["Ga", 0.6706, 0.3354, 0.0026], ["Ga", 0.833, 0.6633, 0.9992], ["Ga", 0.835, 0.1655, 0.0021], ["N", 0.1675, 0.6643, 0.0134], ["N", 0.3387, 0.9996, 0.0131], ["N", 0.1706, 0.167, 0.014], ["N", 0.3356, 0.5009, 0.0143], ["N", 0.5017, 0.8349, 0.0118], ["N", 0.5007, 0.3327, 0.0131], ["N", 0.6686, 0.6665, 0.0145], ["N", 0.8343, 0.9981, 0.0139], ["N", 0.6684, 0.1656, 0.0148], ["N", 0.8374, 0.5001, 0.0145], ["N", 0.0035, 0.8313, 0.0138], ["N", 0.002, 0.3329, 0.0132], ["Ga", 0.1665, 0.6658, 0.0552], ["Ga", 0.3342, 0.0001, 0.0553], ["Ga", 0.1676, 0.1673, 0.0556], ["Ga", 0.3338, 0.5005, 0.0556], ["Ga", 0.5, 0.8334, 0.0547], ["Ga", 0.4995, 0.3335, 0.0553], ["Ga", 0.6672, 0.6667, 0.0556], ["Ga", 0.833, 0.9992, 0.0558], ["Ga", 0.6663, 0.166, 0.0563], ["Ga", 0.8349, 0.501, 0.0557], ["Ga", 0.0001, 0.8323, 0.0556], ["Ga", 0.0008, 0.3343, 0.0553], ["N", 0.0, 0.5, 0.0694], ["N", 0.1667, 0.8333, 0.0694], ["N", 0.0, 0.0, 0.0694], ["N", 0.1667, 0.3333, 0.0694], ["N", 0.3333, 0.6667, 0.0694], ["N", 0.3333, 0.1667, 0.0694], ["N", 0.5, 0.5, 0.0694], ["N", 0.6667, 0.8333, 0.0694], ["N", 0.5, 0.0, 0.0694], ["N", 0.6667, 0.3333, 0.0694], ["N", 0.8333, 0.6667, 0.0694], ["N", 0.8333, 0.1667, 0.0694], ["Ga", 0.0, 0.5, 0.1113], ["Ga", 0.1667, 0.8333, 0.1113], ["Ga", 0.0, 0.0, 0.1113], ["Ga", 0.1667, 0.3333, 0.1113], ["Ga", 0.3333, 0.6667, 0.1113], ["Ga", 0.3333, 0.1667, 0.1113], ["Ga", 0.5, 0.5, 0.1113], ["Ga", 0.6667, 0.8333, 0.1113], ["Ga", 0.5, 0.0, 0.1113], ["Ga", 0.6667, 0.3333, 0.1113], ["Ga", 0.8333, 0.6667, 0.1113], ["Ga", 0.8333, 0.1667, 0.1113], ["N", 0.1667, 0.6667, 0.125], ["N", 0.3333, 1.0, 0.125], ["N", 0.1667, 0.1667, 0.125], ["N", 0.3333, 0.5, 0.125], ["N", 0.5, 0.8333, 0.125], ["N", 0.5, 0.3333, 0.125], ["N", 0.6667, 0.6667, 0.125], ["N", 0.8333, 1.0, 0.125], ["N", 0.6667, 0.1667, 0.125], ["N", 0.8333, 0.5, 0.125], ["N", 0.0, 0.8333, 0.125], ["N", 1.0, 0.3333, 0.125], ["Ga", 0.1667, 0.6667, 0.167], ["Ga", 0.3333, 1.0, 0.167], ["Ga", 0.1667, 0.1667, 0.167], ["Ga", 0.3333, 0.5, 0.167], ["Ga", 0.5, 0.8333, 0.167], ["Ga", 0.5, 0.3333, 0.167], ["Ga", 0.6667, 0.6667, 0.167], ["Ga", 0.8333, 1.0, 0.167], ["Ga", 0.6667, 0.1667, 0.167], ["Ga", 0.8333, 0.5, 0.167], ["Ga", 0.0, 0.8333, 0.167], ["Ga", 1.0, 0.3333, 0.167], ["N", 0.0, 0.5, 0.1807], ["N", 0.1667, 0.8333, 0.1807], ["N", 0.0, 0.0, 0.1807], ["N", 0.1667, 0.3333, 0.1807], ["N", 0.3333, 0.6667, 0.1807], ["N", 0.3333, 0.1667, 0.1807], ["N", 0.5, 0.5, 0.1807], ["N", 0.6667, 0.8333, 0.1807], ["N", 0.5, 0.0, 0.1807], ["N", 0.6667, 0.3333, 0.1807], ["N", 0.8333, 0.6667, 0.1807], ["N", 0.8333, 0.1667, 0.1807], ["Ga", 0.0, 0.5, 0.2226], ["Ga", 0.1667, 0.8333, 0.2226], ["Ga", 0.0, 0.0, 0.2226], ["Ga", 0.1667, 0.3333, 0.2226], ["Ga", 0.3333, 0.6667, 0.2226], ["Ga", 0.3333, 0.1667, 0.2226], ["Ga", 0.5, 0.5, 0.2226], ["Ga", 0.6667, 0.8333, 0.2226], ["Ga", 0.5, 0.0, 0.2226], ["Ga", 0.6667, 0.3333, 0.2226], ["Ga", 0.8333, 0.6667, 0.2226], ["Ga", 0.8333, 0.1667, 0.2226], ["N", 0.1667, 0.6667, 0.2363], ["N", 0.3333, 1.0, 0.2363], ["N", 0.1667, 0.1667, 0.2363], ["N", 0.3333, 0.5, 0.2363], ["N", 0.5, 0.8333, 0.2363], ["N", 0.5, 0.3333, 0.2363], ["N", 0.6667, 0.6667, 0.2363], ["N", 0.8333, 1.0, 0.2363], ["N", 0.6667, 0.1667, 0.2363], ["N", 0.8333, 0.5, 0.2363], ["N", 0.0, 0.8333, 0.2363], ["N", 1.0, 0.3333, 0.2363], ["H", 0.3333, 1.0, 0.2582], ["H", 0.1667, 0.1667, 0.2582], ["H", 0.3333, 0.5, 0.2582], ["H", 0.5, 0.8333, 0.2582], ["H", 0.6667, 0.6667, 0.2582], ["H", 0.6667, 0.1667, 0.2582], ["H", 0.8333, 0.5, 0.2582], ["H", 0.0, 0.8333, 0.2582], ["H", 1.0, 0.3333, 0.2582], ["O", 0.2888, 0.541, 0.7984], ["N", 0.3123, 0.193, 0.7394], ["Sc", 0.8028, 0.6688, 0.877], ["Sc", 0.2973, 0.0137, 0.7152], ["N", 0.7186, 0.0887, 0.7602], ["O", 0.0051, 0.1163, 0.7552], ["Sc", 0.1151, 0.4836, 0.7751], ["N", 0.3097, 0.8354, 0.9068], ["N", 0.7419, 0.991, 0.7028], ["O", 0.5344, 0.0532, 0.9564], ["O", 0.6772, 0.3003, 0.8595], ["O", 0.2632, 0.4706, 0.7441], ["Sc", 0.2427, 0.0932, 0.8355], ["Sc", 0.1861, 0.1805, 0.9385], ["O", 0.1263, 0.6536, 0.802], ["N", 0.8607, 0.8457, 0.9082], ["O", 0.4572, 0.7171, 0.6878], ["O", 0.9685, 0.7289, 0.8527], ["Sc", 0.0061, 0.3331, 0.6649], ["O", 0.6322, 0.273, 0.7372], ["Sc", 0.6664, 0.6594, 0.9372], ["Sc", 0.5994, 0.9026, 0.7801], ["O", 0.1621, 0.6196, 0.8601], ["O", 0.0833, 0.3484, 0.8662], ["Sc", 0.9967, 0.8121, 0.9392], ["O", 0.5041, 0.5219, 0.9613], ["Sc", 0.008, 0.7379, 0.8123], ["N", 0.3183, 0.1533, 0.6444], ["O", 0.3094, 0.6904, 0.6406], ["O", 0.0029, 0.9964, 0.9624], ["Sc", 0.7937, 0.4204, 0.7169], ["O", 0.1701, 0.6611, 0.7492], ["Sc", 0.2907, 0.6469, 0.7177], ["Sc", 0.6388, 0.7894, 0.7094], ["Si", 0.6918, 0.1894, 0.9478], ["O", 0.516, 0.7534, 0.7466], ["O", 0.543, 0.0606, 0.8871], ["N", 0.0105, 0.9977, 0.6423], ["O", 0.809, 0.9548, 0.7985], ["Sc", 0.9685, 0.2876, 0.9039], ["O", 0.5436, 0.9876, 0.6381], ["O", 0.1824, 0.5019, 0.9085], ["Sc", 0.593, 0.0778, 0.7272], ["O", 0.8199, 0.1656, 0.8699], ["O", 0.0527, 0.0409, 0.8626], ["O", 0.7978, 0.7645, 0.6904], ["O", 0.8183, 0.2787, 0.694], ["Sc", 0.2294, 0.2992, 0.719], ["Sc", 0.3434, 0.5002, 0.9367], ["O", 0.6754, 0.4799, 0.6879], ["N", 0.828, 0.6529, 0.9595], ["O", 0.1341, 0.9935, 0.6884], ["O", 0.1439, 0.9901, 0.9118], ["O", 0.1661, 0.859, 0.6416], ["O", 0.5152, 0.6161, 0.9044], ["O", 0.6309, 0.3001, 0.6411], ["O", 0.0365, 0.2026, 0.6968], ["N", 0.7598, 0.2594, 0.9151], ["Sc", 0.4901, 0.4049, 0.8888], ["O", 0.58, 0.7239, 0.8036], ["O", 0.1706, 0.3664, 0.64], ["O", 0.9381, 0.623, 0.6899], ["O", 0.321, 0.1373, 0.9599], ["Sc", 0.1749, 0.0757, 0.7727], ["N", 0.9427, 0.2535, 0.8024], ["O", 0.6887, 0.5147, 0.9088], ["O", 0.8481, 0.5835, 0.7478], ["Si", 0.4088, 0.9131, 0.8769], ["Sc", 0.4167, 0.8651, 0.6694], ["Sc", 0.5433, 0.6893, 0.8641], ["Si", 0.7469, 0.7906, 0.8122], ["O", 0.3255, 0.3332, 0.9142], ["O", 0.3899, 0.2036, 0.8011], ["Sc", 0.6718, 0.1652, 0.6611], ["Si", 0.801, 0.6294, 0.6758], ["Si", 0.9594, 0.118, 0.789], ["O", 0.3167, 0.6459, 0.9599], ["O", 0.485, 0.4985, 0.6394], ["N", 0.8166, 0.7036, 0.7957], ["N", 0.9994, 0.1313, 0.913], ["O", 0.1886, 0.3354, 0.9612], ["N", 0.2385, 0.7911, 0.6978], ["O", 0.4188, 0.8533, 0.7989], ["O", 0.5789, 0.5102, 0.7629], ["O", 0.8199, 0.6486, 0.6419], ["O", 0.4653, 0.8228, 0.8591], ["Sc", 0.5676, 0.3456, 0.8317], ["O", 0.1386, 0.9, 0.7463], ["Sc", 0.3363, 0.988, 0.9357], ["Si", 0.2008, 0.5077, 0.8733], ["O", 0.6962, 0.3233, 0.9637], ["Sc", 0.1275, 0.7674, 0.8792], ["Sc", 0.792, 0.278, 0.7798], ["O", 0.6809, 0.8286, 0.9599], ["Sc", 0.0522, 0.7212, 0.7268], ["N", 0.6964, 0.3998, 0.7936], ["Sc", 0.3078, 0.6895, 0.8255], ["Sc", 0.335, 0.5234, 0.6613], ["Sc", 0.8847, 0.1706, 0.7271], ["Sc", 0.4828, 0.3441, 0.6627], ["O", 0.489, 0.0621, 0.6894], ["O", 0.1643, 0.5132, 0.6867], ["O", 0.7492, 0.7984, 0.8473], ["O", 0.8437, 0.1832, 0.6407], ["Sc", 0.8429, 0.9908, 0.9412], ["O", 0.0011, 0.5014, 0.9587], ["O", 0.4134, 0.9829, 0.7473], ["Si", 0.1645, 0.0087, 0.6533], ["N", 0.9968, 0.66, 0.9122], ["Si", 0.6969, 0.1975, 0.8808], ["Si", 0.0085, 0.998, 0.8955], ["Sc", 0.1682, 0.6557, 0.9356], ["Sc", 0.4952, 0.2876, 0.7643], ["Sc", 0.8324, 0.496, 0.9347], ["O", 0.3433, 0.544, 0.857], ["O", 0.1834, 0.8327, 0.96], ["Sc", 0.9833, 0.1777, 0.8425], ["O", 0.9933, 0.4881, 0.6409], ["N", 0.0919, 0.1242, 0.8091], ["Sc", 0.4419, 0.5784, 0.7714], ["O", 0.3961, 0.252, 0.8585], ["O", 0.3658, 0.3976, 0.6888], ["O", 0.1731, 0.9249, 0.8022], ["O", 0.9321, 0.374, 0.7477], ["O", 0.6061, 0.5285, 0.855], ["Sc", 0.2676, 0.8474, 0.7753], ["Si", 0.7401, 0.5523, 0.7758], ["Sc", 0.1155, 0.6619, 0.6636], ["O", 0.8037, 0.1449, 0.9616], ["O", 0.2992, 0.9349, 0.856], ["Sc", 0.9354, 0.9927, 0.6817]]}, "definitions": "The barrier for holes is the channel's valence edge less the insulator's, and that for electrons is the insulator's conduction edge less the channel's. By our own rule, the glass's valence edge passes over one filled level for every 20 anions, which in oxides usually puts it 0.2 to 0.7 eV under the highest, and with nitrogen can put it further. Its conduction edge passes over up to as many empty levels that are spread over fewer than ten atoms.", "run_times": ["r²SCAN and HSE06 on the channel's crystal (4 atoms): 11 s on 16 vCPUs (Intel Xeon).", "melt, quench and vibrations of the glass with PET-MAD, 6 runs (110 atoms): 986 to 1,568 s each on 4 vCPUs (AMD EPYC, Intel Xeon).", "r²SCAN relaxation of the glass in the DFT code, 6 runs (110 atoms): 119 to 1,119 s each on 16 vCPUs (AMD EPYC, Intel Xeon).", "levels of the glass in the DFT code, once with HSE06 and twice with dielectric-dependent PBE0, 6 runs (110 atoms): 229 to 395 s each on 16 vCPUs (AMD EPYC, Intel Xeon).", "melt and quench of the insulator on the channel with PET-MAD, 10 runs (299 atoms): 839 to 1,743 s each on 16 vCPUs (AMD EPYC, Intel Xeon).", "r²SCAN relaxation of the stack in the DFT code, 10 runs (389 atoms): 345 to 870 s each on 16 vCPUs (AMD EPYC, Intel Xeon)."]}